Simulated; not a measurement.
{"property": "migration barrier of a dopant or an impurity", "host": "SiGe", "host_structure": "ordered zinc-blende", "guest": "Be", "defect": "interstitial Be", "charge": 2, "unpaired_electrons": 0, "choice_of_charge": "Only this charge was tried. It needn't be the stable one at a given Fermi level.", "definition": "The highest point of the lowest path that was found on which the guest can travel without end in at least one direction, counted from the defect's lowest form (a form is a relaxed local minimum), at a fixed charge and spin. As for diffusion in equilibrium, the path needn't pass through that form, though a guest that starts there has to get out of it first. The guest may take a host atom's site while that atom stays beside it (within 3.3 Å for the lowest form, unless the path has a lower one, and about 4.7 Å on the way, or 0.3 Å more in the larger cell). It leaves out the energy to form the defect, and any trapping at others.", "method": "Plane-wave PAW DFT in our DFT code, on the host's r²SCAN lattice, with the supercell fixed and all atoms free. Forms were relaxed from many starts and joined by climbing-image elastic bands, in r²SCAN at 420 eV, in 64 sites with 2×2×2 k-points. The search then went on from its low forms and hops in 216 sites with one mean-value k-point. In all it took 69 relaxations and 33 bands in r²SCAN. r²SCAN's barrier is from single points on the deciding structures, at 520 eV with 2×2×2 k-points. HSE06's adds to each of those the change from r²SCAN to HSE06 in the 64-site cell, where both relaxed the forms and the bands. HSE06 had no search of its own. The barrier has no spin polarisation. Single points at 420 eV, with the searches' k-points, then tested the lowest form and the highest saddle against r²SCAN's triplet and, if that lay under 2.5 eV above, against a start with opposite spins. Warnings about magnetism can come from those. A charged cell has a uniform background, and no correction, which would nearly cancel in a barrier. There is no zero-point, thermal, spin–orbit or added dispersion term.", "known_errors": "Against measured barriers of interstitials, r²SCAN missed 13 in covalent semiconductors, mostly silicon, by 0.11 eV on average (at worst 0.75 too low); 5 of H, Li and He in TiO₂, SnO₂ and In₂O₃ by 0.42 eV on average (at worst 1.15 too low); and 10 loosely measured ones, most in nitrides, by 0.43 eV on average (at worst 1.15 too low). HSE06 did about as well. None was of a halogen or in HfO₂, ZrO₂ or Al₂O₃, and a measured barrier can include trapping or be along a harder direction. The search can miss a lower form or path. A second one, with other random starts and twice the effort, moved 3 of 97 barriers by over 0.1 eV. VASP, on the same structures, came within 0.02 eV of 18 r²SCAN barriers of closed-shell defects in hosts with a gap, on average, and 0.11 at worst.", "migration_barrier_eV": {"r2SCAN": 0.08, "HSE06": 0.06}, "r2SCAN_barrier_is_for_travel": "in all three dimensions", "directions": {"about": "These are r²SCAN's as relaxed, and those by extent count from form A. Directions and planes are in the conventional cell, and stand for their equivalents, which together may span more dimensions than one path does. All but the lowest had a lighter search, and so are upper bounds.", "r2SCAN_barriers_by_extent_of_travel_eV": {"in all three dimensions": 0.08}}, "path": {"about": "Structures and energies here are r²SCAN's as relaxed, before the final single points, and energies count from form A. A letter stands for all of a form's copies by symmetry, and a hop may be taken either way. Up to five of the lowest forms are listed, with those on the path. Other atoms than those named may lie well off their sites.", "forms": {"A": {"r2SCAN_energy_eV": 0.0, "is": "Be between the sites. Nearest to the guest are 3 Si at 2.35 to 2.36 Å and 3 Ge at 2.38 to 2.39 Å."}, "B": {"r2SCAN_energy_eV": 0.02, "is": "Be between the sites. Nearest to the guest are 4 Si at 2.43 to 2.47 Å and 6 Ge at 2.78 to 2.82 Å."}, "C": {"r2SCAN_energy_eV": 0.07, "is": "Be between the sites. Nearest to the guest are 4 Ge at 2.43 to 2.46 Å and 6 Si at 2.78 to 2.82 Å."}}, "hops": [{"hop": 1, "between": ["A", "C"], "largest_moves": "Be by 1.3 Å", "r2SCAN_energies_along_it_eV": [0.0, 0.02, 0.06, 0.08, 0.07], "is_the_highest": true}, {"hop": 2, "between": ["A", "B"], "largest_moves": "Be by 1.1 Å", "r2SCAN_energies_along_it_eV": [0.0, 0.01, 0.03, 0.02, 0.03]}], "a_sequence_of_hops_that_repeats": [1, 1, 2, 2], "at_the_highest_saddle": "Nearest to the guest are 3 Ge at 2.37 Å, 3 Si at 2.61 Å and 1 Ge at 2.75 Å."}, "r2SCAN_as_relaxed_by_sites_in_the_supercell_eV": {"64": 0.08, "216": 0.08, "64, for the larger cell's form and saddle": 0.08}, "structures": {"about": "The cells are the host's r²SCAN ones. The atoms are those within 4.5 Å of the guest, in Å from it, as r²SCAN relaxed them. The saddle needn't lie beside the lowest form.", "space_group": "F-43m (216)", "conventional_cell_ang": [[5.545, 0.0, 0.0], [0.0, 5.545, 0.0], [0.0, 0.0, 5.545]], "supercell_ang": [[0.0, 0.0, 16.635], [16.635, 0.0, 0.0], [0.0, 16.635, 0.0]], "lowest_form": ["Be 0.00 0.00 0.00", "Si 2.10 0.74 0.75", "Si -0.75 0.74 -2.10", "Si -0.75 -2.11 0.75", "Ge -2.20 -0.65 -0.65", "Ge 0.65 -0.65 2.20", "Ge 0.65 2.20 -0.65", "Si 2.05 -2.05 -2.05", "Ge 0.67 -0.67 -3.45", "Ge 3.45 -0.67 -0.67", "Ge 0.67 -3.45 -0.67", "Si -0.77 3.54 0.77", "Si -3.54 0.76 0.77", "Si -0.77 0.76 3.54", "Ge -2.14 2.14 2.14"], "highest_saddle": ["Be 0.00 0.00 0.00", "Ge 1.65 -1.21 1.21", "Ge -1.21 1.65 1.21", "Ge -1.21 -1.21 -1.65", "Si 0.20 0.20 2.60", "Si 0.20 -2.60 -0.20", "Si -2.60 0.20 -0.20", "Ge 1.59 1.59 -1.59", "Si 3.01 0.21 -0.21", "Si 0.21 3.01 -0.21", "Si 0.21 0.21 -3.01", "Ge -1.20 -1.20 3.96", "Ge -1.20 -3.96 1.20", "Ge -3.96 -1.20 1.20", "Si -2.58 -2.58 2.58"]}, "warnings_in_any_run_including_those_set_aside": {"cutoff_below_recommended": "The cutoff of 420 eV is below the recommended 500 eV.", "neb_end_point": "The last end point is roughly 0.004 eV above its minimum, with a residual force of 0.0339 eV/Å, so the barrier from this end point is underestimated.", "lost_moment": "An atom or the cell lost its initial magnetic moment."}, "run_times": ["a first look at one charge, with several r²SCAN relaxations side by side, in our DFT code (65 atoms): 326 s on 16 vCPUs (AMD EPYC).", "a stretch of the search, which is many r²SCAN relaxations and elastic bands, in our DFT code, 3 runs (65 to 217 atoms): 1,601 to 6,387 s each on 16 vCPUs (AMD EPYC).", "r²SCAN single point, in our DFT code, 2 runs (65 atoms): 54 to 61 s each on 16 vCPUs (AMD EPYC).", "r²SCAN single point, at the higher cutoff and on the finer mesh, in our DFT code, 5 runs (217 atoms): 259 to 362 s each on 16 vCPUs (AMD EPYC).", "relaxations in r²SCAN and then in HSE06, in our DFT code, 3 runs (65 atoms): 157 to 192 s each on 16 vCPUs (AMD EPYC).", "elastic bands in r²SCAN and then in HSE06, with their ends' relaxations, in our DFT code, 2 runs (65 atoms): 546 to 596 s each on 16 vCPUs (AMD EPYC).", "HSE06 single point, in our DFT code (65 atoms): 139 s on 16 vCPUs (AMD EPYC).", "r²SCAN single points that test a closed shell against spin-polarised states, in our DFT code (217 atoms): 646 s on 16 vCPUs (AMD EPYC).", "r²SCAN and HSE06 single points that test a closed shell against spin-polarised states, in our DFT code, 2 runs (65 atoms): 758 to 896 s each on 16 vCPUs (AMD EPYC)."]}